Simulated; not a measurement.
{"series": "Core levels of the products of the adsorption of ClF3 on metals with adsorbed O", "what_changes": "the metal, with its usual cover of O", "about": "These values are gathered from the members' own records, and the series may have further members that aren't given here. A pair of members is compared in the methods that have both. The methods disagree on it if two put it in opposite orders, each by more than any stated margin, and it's otherwise too close to tell if one is within that margin. Signs are counted likewise. A percentage is null where the mean size is within the margin. Agreement between methods doesn't show that they're right.", "quantities": [{"quantity": "Cl 2p3/2 binding energy from the Fermi level, in eV", "methods_and_checks": ["Plane-wave PAW DFT in VASP 6.6.1, as the difference of total energies with and without a core hole, corrected on a surface for the hole's periodic images. Each functional takes the same structure, which r²SCAN+rVV10 in our DFT code relaxed, mostly from a learned potential's proposal. Each element's binding energies are tied to one measured line, so the functionals' agreement on their size shows little, and it's their changes between members that test them. The runs have a frozen core, and on our test molecules r²SCAN's 2p shifts of Al, Si, P and S were on average 6 to 7% larger than all-electron PySCF's, by up to 0.6 eV, and some metals' were off by as large a share or more. A small shift whose initial- and final-state parts nearly cancel can be off by a larger one. A member with unlike atoms of an element gives the sort that its note names. Unless the quantity names an element, that atom can be of another element from one member to the next, as the one that binds comes first. Outside metals each face has its own zero, its vacuum level, so a change of binding energy between faces includes that of their potentials, and spectra wouldn't show it as it stands. Members can differ in their site and coverage, and their own records have the known errors."], "members": [{"member": "Mo(110), with half a layer of O in threefold hollows (2×1)", "note": "2p3/2 of Cl, bonded to 3 Mo of the surface; its sort is unchecked against measurements", "r²SCAN": 198.69, "RPBE": 198.77, "PBEsol": 198.84}, {"member": "Ru(0001), with a quarter layer of O in hcp hollows (2×2)", "note": "2p3/2 of Cl, bonded to 3 Ru of the surface; its sort is unchecked against measurements", "r²SCAN": 198.49, "RPBE": 198.61, "PBEsol": 198.7}, {"member": "Ir(111), with a quarter layer of O in fcc hollows (2×2)", "note": "2p3/2 of Cl, bonded to 3 Ir of the surface; its sort is unchecked against measurements", "r²SCAN": 198.01, "RPBE": 198.13, "PBEsol": 198.21}], "agreement": {"margin": 0.1, "all methods": {"on_each_member's_sign": {"agree": 3, "disagree": 0}, "on_each_pair's_order": {"agree": 3, "disagree": 0}}, "RPBE against r²SCAN": {"on_each_member's_sign": {"agree": 3, "disagree": 0}, "on_each_pair's_order": {"agree": 3, "disagree": 0}, "mean_difference": 0.107, "mean_absolute_difference_as_percent_of_the_mean_size": 0.1, "mean_absolute_difference_in_changes_between_members_as_percent_of_their_mean_size": 5.9}, "PBEsol against r²SCAN": {"on_each_member's_sign": {"agree": 3, "disagree": 0}, "on_each_pair's_order": {"agree": 3, "disagree": 0}, "mean_difference": 0.187, "mean_absolute_difference_as_percent_of_the_mean_size": 0.1, "mean_absolute_difference_in_changes_between_members_as_percent_of_their_mean_size": 8.8}}}, {"quantity": "shift from free ClF3's Cl bonded to 3 F, in eV", "methods_and_checks": ["Plane-wave PAW DFT in VASP 6.6.1, as the difference of total energies with and without a core hole, corrected on a surface for the hole's periodic images. Each functional takes the same structure, which r²SCAN+rVV10 in our DFT code relaxed, mostly from a learned potential's proposal. Each element's binding energies are tied to one measured line, so the functionals' agreement on their size shows little, and it's their changes between members that test them. The runs have a frozen core, and on our test molecules r²SCAN's 2p shifts of Al, Si, P and S were on average 6 to 7% larger than all-electron PySCF's, by up to 0.6 eV, and some metals' were off by as large a share or more. A small shift whose initial- and final-state parts nearly cancel can be off by a larger one. A member with unlike atoms of an element gives the sort that its note names. Unless the quantity names an element, that atom can be of another element from one member to the next, as the one that binds comes first. Outside metals each face has its own zero, its vacuum level, so a change of binding energy between faces includes that of their potentials, and spectra wouldn't show it as it stands. Members can differ in their site and coverage, and their own records have the known errors."], "members": [{"member": "Mo(110), with half a layer of O in threefold hollows (2×1)", "note": "2p3/2 of Cl, bonded to 3 Mo of the surface; counted from free ClF3's Cl bonded to 3 F; its sort is unchecked against measurements", "r²SCAN": -9.0, "RPBE": -8.82, "PBEsol": -8.59}, {"member": "Ru(0001), with a quarter layer of O in hcp hollows (2×2)", "note": "2p3/2 of Cl, bonded to 3 Ru of the surface; counted from free ClF3's Cl bonded to 3 F; its sort is unchecked against measurements", "r²SCAN": -9.09, "RPBE": -8.86, "PBEsol": -8.58}, {"member": "Ir(111), with a quarter layer of O in fcc hollows (2×2)", "note": "2p3/2 of Cl, bonded to 3 Ir of the surface; counted from free ClF3's Cl bonded to 3 F; its sort is unchecked against measurements", "r²SCAN": -9.07, "RPBE": -8.89, "PBEsol": -8.63}], "agreement": {"margin": 0.1, "all methods": {"on_each_member's_sign": {"agree": 3, "disagree": 0}, "on_each_pair's_order": {"agree": 0, "disagree": 0, "too_close_to_tell": 3}}, "RPBE against r²SCAN": {"on_each_member's_sign": {"agree": 3, "disagree": 0}, "on_each_pair's_order": {"agree": 0, "disagree": 0, "too_close_to_tell": 3}, "mean_difference": 0.197, "mean_absolute_difference_as_percent_of_the_mean_size": 2.2, "mean_absolute_difference_in_changes_between_members_as_percent_of_their_mean_size": null}, "PBEsol against r²SCAN": {"on_each_member's_sign": {"agree": 3, "disagree": 0}, "on_each_pair's_order": {"agree": 0, "disagree": 0, "too_close_to_tell": 3}, "mean_difference": 0.453, "mean_absolute_difference_as_percent_of_the_mean_size": 5.0, "mean_absolute_difference_in_changes_between_members_as_percent_of_their_mean_size": null}}}, {"quantity": "F 1s binding energy from the Fermi level, in eV", "methods_and_checks": ["Plane-wave PAW DFT in VASP 6.6.1, as the difference of total energies with and without a core hole, corrected on a surface for the hole's periodic images. Each functional takes the same structure, which r²SCAN+rVV10 in our DFT code relaxed, mostly from a learned potential's proposal. Each element's binding energies are tied to one measured line, so the functionals' agreement on their size shows little, and it's their changes between members that test them. The runs have a frozen core, and on our test molecules r²SCAN's 2p shifts of Al, Si, P and S were on average 6 to 7% larger than all-electron PySCF's, by up to 0.6 eV, and some metals' were off by as large a share or more. A small shift whose initial- and final-state parts nearly cancel can be off by a larger one. A member with unlike atoms of an element gives the sort that its note names. Unless the quantity names an element, that atom can be of another element from one member to the next, as the one that binds comes first. Outside metals each face has its own zero, its vacuum level, so a change of binding energy between faces includes that of their potentials, and spectra wouldn't show it as it stands. Members can differ in their site and coverage, and their own records have the known errors."], "members": [{"member": "Mo(110), with half a layer of O in threefold hollows (2×1)", "note": "1s of F, bonded to 3 Mo of the surface; its sort is unchecked against measurements", "r²SCAN": 684.52, "RPBE": 684.47, "PBEsol": 684.62}, {"member": "Ru(0001), with a quarter layer of O in hcp hollows (2×2)", "note": "1s of F, bonded to Ru of the surface; its sort is unchecked against measurements", "r²SCAN": 681.97, "RPBE": 682.08, "PBEsol": 682.18}, {"member": "Ir(111), with a quarter layer of O in fcc hollows (2×2)", "note": "1s of F, bonded to Ir of the surface; its sort is unchecked against measurements", "r²SCAN": 681.82, "RPBE": 681.97, "PBEsol": 682.07}], "agreement": {"margin": 0.1, "all methods": {"on_each_member's_sign": {"agree": 3, "disagree": 0}, "on_each_pair's_order": {"agree": 3, "disagree": 0}}, "RPBE against r²SCAN": {"on_each_member's_sign": {"agree": 3, "disagree": 0}, "on_each_pair's_order": {"agree": 3, "disagree": 0}, "mean_difference": 0.07, "mean_absolute_difference_as_percent_of_the_mean_size": 0.0, "mean_absolute_difference_in_changes_between_members_as_percent_of_their_mean_size": 7.4}, "PBEsol against r²SCAN": {"on_each_member's_sign": {"agree": 3, "disagree": 0}, "on_each_pair's_order": {"agree": 3, "disagree": 0}, "mean_difference": 0.187, "mean_absolute_difference_as_percent_of_the_mean_size": 0.0, "mean_absolute_difference_in_changes_between_members_as_percent_of_their_mean_size": 5.6}}}, {"quantity": "shift from free ClF3's F bonded to Cl, in eV", "methods_and_checks": ["Plane-wave PAW DFT in VASP 6.6.1, as the difference of total energies with and without a core hole, corrected on a surface for the hole's periodic images. Each functional takes the same structure, which r²SCAN+rVV10 in our DFT code relaxed, mostly from a learned potential's proposal. Each element's binding energies are tied to one measured line, so the functionals' agreement on their size shows little, and it's their changes between members that test them. The runs have a frozen core, and on our test molecules r²SCAN's 2p shifts of Al, Si, P and S were on average 6 to 7% larger than all-electron PySCF's, by up to 0.6 eV, and some metals' were off by as large a share or more. A small shift whose initial- and final-state parts nearly cancel can be off by a larger one. A member with unlike atoms of an element gives the sort that its note names. Unless the quantity names an element, that atom can be of another element from one member to the next, as the one that binds comes first. Outside metals each face has its own zero, its vacuum level, so a change of binding energy between faces includes that of their potentials, and spectra wouldn't show it as it stands. Members can differ in their site and coverage, and their own records have the known errors."], "members": [{"member": "Mo(110), with half a layer of O in threefold hollows (2×1)", "note": "1s of F, bonded to 3 Mo of the surface; counted from free ClF3's F bonded to Cl (the mean of 3 such atoms, at 693.16 eV in r²SCAN, which lie from 692.35 to 694.77); its sort is unchecked against measurements", "r²SCAN": -3.55, "RPBE": -3.62, "PBEsol": -3.4}, {"member": "Ru(0001), with a quarter layer of O in hcp hollows (2×2)", "note": "1s of F, bonded to Ru of the surface; counted from free ClF3's F bonded to Cl (the mean of 3 such atoms, at 693.16 eV in r²SCAN, which lie from 692.35 to 694.77); its sort is unchecked against measurements", "r²SCAN": -5.98, "RPBE": -5.89, "PBEsol": -5.69}, {"member": "Ir(111), with a quarter layer of O in fcc hollows (2×2)", "note": "1s of F, bonded to Ir of the surface; counted from free ClF3's F bonded to Cl (the mean of 3 such atoms, at 693.16 eV in r²SCAN, which lie from 692.35 to 694.77); its sort is unchecked against measurements", "r²SCAN": -5.63, "RPBE": -5.55, "PBEsol": -5.37}], "agreement": {"margin": 0.1, "all methods": {"on_each_member's_sign": {"agree": 3, "disagree": 0}, "on_each_pair's_order": {"agree": 3, "disagree": 0}}, "RPBE against r²SCAN": {"on_each_member's_sign": {"agree": 3, "disagree": 0}, "on_each_pair's_order": {"agree": 3, "disagree": 0}, "mean_difference": 0.0333, "mean_absolute_difference_as_percent_of_the_mean_size": 1.6, "mean_absolute_difference_in_changes_between_members_as_percent_of_their_mean_size": 6.6}, "PBEsol against r²SCAN": {"on_each_member's_sign": {"agree": 3, "disagree": 0}, "on_each_pair's_order": {"agree": 3, "disagree": 0}, "mean_difference": 0.233, "mean_absolute_difference_as_percent_of_the_mean_size": 4.6, "mean_absolute_difference_in_changes_between_members_as_percent_of_their_mean_size": 5.8}}}, {"quantity": "shift from the substrate's own line, of a surface atom that the species has changed, in eV", "methods_and_checks": ["Plane-wave PAW DFT in VASP 6.6.1, as the difference of total energies with and without a core hole, corrected on a surface for the hole's periodic images. Each functional takes the same structure, which r²SCAN+rVV10 in our DFT code relaxed, mostly from a learned potential's proposal. Each element's binding energies are tied to one measured line, so the functionals' agreement on their size shows little, and it's their changes between members that test them. The runs have a frozen core, and on our test molecules r²SCAN's 2p shifts of Al, Si, P and S were on average 6 to 7% larger than all-electron PySCF's, by up to 0.6 eV, and some metals' were off by as large a share or more. A small shift whose initial- and final-state parts nearly cancel can be off by a larger one. A member with unlike atoms of an element gives the sort that its note names. Unless the quantity names an element, that atom can be of another element from one member to the next, as the one that binds comes first. Outside metals each face has its own zero, its vacuum level, so a change of binding energy between faces includes that of their potentials, and spectra wouldn't show it as it stands. Members can differ in their site and coverage, and their own records have the known errors."], "members": [{"member": "Mo(110), with half a layer of O in threefold hollows (2×1)", "note": "3d5/2 of surface Mo bonded to O and 10 Mo, and to F of the species; its sort is unchecked against measurements", "r²SCAN": 0.31, "RPBE": 0.26, "PBEsol": 0.26}, {"member": "Ru(0001), with a quarter layer of O in hcp hollows (2×2)", "note": "3d5/2 of surface Ru bonded to 9 Ru, and to F of the species; its sort is unchecked against measurements", "r²SCAN": 0.04, "RPBE": 0.05, "PBEsol": 0.07}, {"member": "Ir(111), with a quarter layer of O in fcc hollows (2×2)", "note": "4f7/2 of surface Ir bonded to 9 Ir, and to F of the species; its sort is unchecked against measurements", "r²SCAN": -0.01, "RPBE": 0.01, "PBEsol": 0.02}], "agreement": {"margin": 0.1, "all methods": {"on_each_member's_sign": {"agree": 1, "disagree": 0, "too_close_to_tell": 2}, "on_each_pair's_order": {"agree": 2, "disagree": 0, "too_close_to_tell": 1}}, "RPBE against r²SCAN": {"on_each_member's_sign": {"agree": 1, "disagree": 0, "too_close_to_tell": 2}, "on_each_pair's_order": {"agree": 2, "disagree": 0, "too_close_to_tell": 1}, "mean_difference": -0.00667, "mean_absolute_difference_as_percent_of_the_mean_size": 22.2, "mean_absolute_difference_in_changes_between_members_as_percent_of_their_mean_size": 21.9}, "PBEsol against r²SCAN": {"on_each_member's_sign": {"agree": 1, "disagree": 0, "too_close_to_tell": 2}, "on_each_pair's_order": {"agree": 2, "disagree": 0, "too_close_to_tell": 1}, "mean_difference": 0.00333, "mean_absolute_difference_as_percent_of_the_mean_size": 30.6, "mean_absolute_difference_in_changes_between_members_as_percent_of_their_mean_size": 25.0}}}]}